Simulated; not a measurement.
{"formula": "Ba3ZnON2", "space_group": "P4/mmm", "property": "point defect", "of": {"defect": "N on O's site"}, "method": {"name": "DD-RSH-CAM supercell at one k-point, with the atoms held where r²SCAN left them after a search in PBEsol, and corrected for its size", "program": "VASP 6.6.1, with our DFT code for the band gap and the permittivities, and pydefect 0.10.1 for the correction"}, "notes": ["Charges from +1 to −1 were calculated, in a supercell of 56 atoms whose images lie 11.6 Å apart. There, at one mean-value k-point, away from Γ, VASP relaxed ten defect structures with PBEsol, and then, with r²SCAN, the best at each charge that the defect held. A relaxation stops, often at its first step in the second functional, once it is predicted to gain under 4 meV more in the first or 8 meV in the second, and that gain is counted. One that runs out of steps may have up to 50 meV left. The size correction (after Kumagai and Oba) uses a static permittivity of 53 to 56 by axis."], "caution": "Some of these results are doubtful; see the notes after them.", "values": {"stable_charges": null, "transition_levels": null}, "structure": {"cell": {"a": 4.107, "c": 9.167}, "sites": [["Ba", "1a", 0, 0, 0], ["Ba", "2h", 0.5, 0.5, 0.2818], ["Zn", "1b", 0, 0, 0.5], ["O", "1c", 0.5, 0.5, 0], ["N", "2g", 0, 0, 0.3011]], "relaxed_in": "r²SCAN", "starting_structure": "a calculated one from the Materials Project"}, "ground_state": {"method": "r²SCAN", "program": "our DFT code", "energy_above_hull_meV_per_atom": 9, "magnetic_order": "none"}, "notes_on_the_results": {"notes": ["VASP then ran DD-RSH-CAM on two of the defect's structures and on the perfect cell, with the atoms held. Those are the states that were stable in r²SCAN or might become so, and the hybrid hasn't tested any other charge. The valence-band top is the perfect cell's highest level, moved by r²SCAN's step from its k-point to the true top, and the gap of 1.8 eV is DD-RSH-CAM's by our DFT code. DD-RSH-CAM's share of exact exchange falls from 100% at short range to 17% at long range, which is the inverse of the crystal's electronic permittivity, and is half way between at 0.4 Å.", "Its levels in DD-RSH-CAM aren't settled, since at a charge of 0 a carrier has a wide orbital, which in so small a cell gains up to 0.3 eV too much by exchange with itself.", "Counting from the valence-band top, the study from r²SCAN's energies, in HSE06's gap of 1.3 eV, has (0/−1) shallow, under 0.01 eV from the valence-band top by a hydrogen-like model.", "These further numbers aren't settled. By DD-RSH-CAM's own states, at 0 and −1, (0/−1) lies 0.27 eV above the valence-band top. The energy of so spread a hole depends on the cell. At its one k-point, the perfect crystal's highest filled level lies 0.25 eV below the valence-band top, and the hole gains up to 0.29 eV by exchange with itself.", "The remaining notes are on the crystal's structure and ground state.", "At its size, the gap in r²SCAN is typically 20 to 40% too narrow, by our tests, and can be under half the real one."], "on_the_method": {"known_error": "This sort of defect wasn't checked systematically, but donors' levels deeper than 0.1 eV were 0.4 eV from measured ones on average, and anion vacancies' 0.2 eV."}}, "run_times": {"this_property": ["Our DFT code, r²SCAN DFPT permittivity and Born charges with their ground state (7 atoms, 256 k-points, further k-points of its own for the field's response): 26 s on 16 vCPUs (AMD EPYC).", "Our DFT code, RPA@r²SCAN dielectric matrix at one q-point with its ground state (7 atoms, 4 k-points, 645 empty bands, 150 eV screening cutoff): 11 s on 16 vCPUs (Intel Xeon).", "Our DFT code, DD-RSH-CAM single point (7 atoms, 147 k-points): 44 s on 16 vCPUs (Intel Xeon).", "Our DFT code, DD-RSH-CAM's screened stand-in single point with band energies (7 atoms, 147 k-points, bands at 2 k-points): 76 s on 16 vCPUs (Intel Xeon).", "Our DFT code, r²SCAN single point (7 atoms, 64 k-points): 7 s on 4 vCPUs (Intel Xeon).", "Our DFT code, HSE06 single point with band energies (7 atoms, 147 k-points, bands at 2 k-points): 57 s on 16 vCPUs (Intel Xeon).", "Our DFT code, r²SCAN single point with band energies (7 atoms, 128 k-points, bands at 4 k-points): 9 s on 4 vCPUs (Intel Xeon).", "Our DFT code, r²SCAN DFPT Γ-point phonons, permittivity and Born charges with their ground state (7 atoms, 256 k-points, further k-points of its own for the field's response): 50 s on 16 vCPUs (AMD EPYC).", "Our DFT code, r²SCAN DFPT Γ-point phonons with their ground state (7 atoms, 968 k-points): 51 s on 16 vCPUs (AMD EPYC).", "pydefect, finite-size charge corrections, 11 runs: 1 to 3 s each on 4 vCPUs, summing to 24 s.", "Its runs, timed or not, include those on the perfect crystal, and the semilocal search for the defect's structures."]}}